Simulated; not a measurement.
{"film": "amorphous In–Ga–Zn oxide (In:Ga:Zn = 10:1:1)", "defect": "one added H", "method": "Plane-wave PAW DFT in VASP 6.6.1, with the potentials In_d, Ga_d_GW, Zn, O and H, at 450 eV, in a periodic amorphous cell of about 72 metal atoms, made self-consistent at the one k-point (¼, ¼, ¼). Each run begins with a rough one in PBEsol, which in a charged cell gives a BRMIX warning, as it starts from neutral atoms. Every run is a single point at a structure that r²SCAN relaxed in our DFT code, in a cell that a learned potential had quenched. A defect's structure is a minimum from a search about one site. It needn't be the lowest there, nor its charge the stable one. The cell has one defect for about 100 O, and a uniform background cancels any charge. Its O are matched to the perfect film's by the least movement, which also names any vacant site, and a distance from the defect is from the nearest of that site and its H. r²SCAN and LAK are meta-GGAs, and HSE06 is a screened hybrid. A hyperfine coupling, as ESR or ENDOR sees it, is between the cell's one unpaired electron and a nucleus, with the atoms at rest, scalar relativity and no spin–orbit coupling. It has an isotropic (Fermi contact) part and a dipolar one, and its principal values include both. The core's polarisation is included for O, and left out for the metals. The nuclear g-factors are 5.586 for ¹H, −0.758 for ¹⁷O, 1.231 for ¹¹⁵In, 1.344 for ⁶⁹Ga and 0.350 for ⁶⁷Zn, from PySCF's table. An atom's spin is that within its own sphere, so the atoms' spins add up to less than one, and H's small sphere holds only about 37% of a neutral H atom's. The spread is the share of the atoms over which the spin lies, by the participation ratio of their spins' sizes. The pattern's standard deviation is that in field of all the ESR lines together, resolved splittings included, from the couplings of all the cell's In, Ga and H, taken as those isotopes, over all directions, at a g of 2 and in a much greater field. It isn't one line's width, and where one nucleus gives most of it, ESR may see separate lines. In, Ga and Zn count as bonded to O within 2.65, 2.35 and 2.5 Å, and to H within 2.45, 2.2 and 2.25, and H to O within 1.3.", "film's_making": "The film is modelled by 7 cubic, periodic and stoichiometric cells of 177 atoms, with no surface and no hydrogen of their own. A learned potential cooled each from a melt, at 30 K/ps from 1,900 to 700 K, at no pressure. Most compositions were cooled more slowly, but those like this one then tend to crystallise. 1 more of this film's cells was dropped for beginning to crystallise. r²SCAN relaxed the cells to zero pressure, though a cube keeps a shear stress of about 1 GPa, and aged them: it put a vacancy (neutral, and +2) or a proton at each O, or a hydride beside each metal atom, relaxed, undid that and relaxed again, and kept any form that was over 0.04 eV lower with no O–O or metal–metal bond. A wider search can still find lower ones. A sputtered or ALD film isn't made so, and its structure may differ.", "known_errors": "Such a form is almost never the stable one, and many sites have none. Of about 2,100, 99% lay over the mean of the two neighbouring charges in HSE06, and a neutral H atom by 1.7 to 3.2 eV. In eight small radicals in r²SCAN, each element's largest principal values were on average within 3% of those of PySCF with all electrons. In another, whose spin lies in a p orbital of O, r²SCAN's isotropic part there was 50% too large, and HSE06's 4%. At a Zn with spin in its d shell, the core's term that is left out can exceed the isotropic coupling. In six defects' cells in r²SCAN, four k-points moved the largest isotropic coupling by at most 3%, though in three the gap closed, so a larger cell, which wasn't tried, might not hold the electron so. LAK's and HSE06's values are at r²SCAN's structure, and would differ at their own. No second code has repeated a film.", "lab_check": "Against the largest principal values at ten nuclei, of interstitial Zn in ZnSe, H in CaF₂, muonium in MgO and the radicals ZnH, GaO and InO, HSE06's median miss was 5%, with eight within 30%, which passes our bars of 15% and three quarters. r²SCAN's was 5%, and LAK's 6%. But the only Ga and In among them, in GaO and InO, were 46 and 68% too small in HSE06, 30 and 44% in r²SCAN, and 10 and 12% in LAK. We found no measured coupling of a vacancy, or in a film.", "series": "Hyperfine couplings: added H atoms in amorphous In–Ga–Zn oxide (In:Ga:Zn = 10:1:1)", "cell": {"name": "cell 5, site 95", "atoms_with_no_defect": "In60 Ga6 Zn6 O105", "side_Å": 13.35, "film's_density_g/cm³": 6.57}, "charge": "0", "hydrogen_is": "H on metal", "electrons": "one fewer than O²⁻, OH⁻, H⁻ and H₂ need, as with a neutral H atom or a hole on O", "spin's_spread": {"r²SCAN": 0.028, "LAK": 0.028, "HSE06": 0.024}, "atom_with_the_most_spin_in_its_sphere": {"r²SCAN": "H 177", "LAK": "H 177", "HSE06": "H 177"}, "nuclei,_which_are_any_H_and_the_atoms_with_the_most_spin_or_contact_density": [{"nucleus": "¹H of atom 177", "neighbours_(and_how_many_O_each_metal_has)": "Zn at 1.83 Å (5 O), In at 2.44 Å (5 O); nearest O at 2.24 and 2.49 Å", "spin_in_s,_p_and_d": {"r²SCAN": "0.268 0.001 0.000", "LAK": "0.267 0.000 0.000", "HSE06": "0.283 0.000 0.000"}, "isotropic_coupling_MHz": {"HSE06": 1073}, "principal_values_MHz": {"HSE06": [1069, 1074, 1077]}}, {"nucleus": "¹⁷O of atom 116", "neighbours_(and_how_many_O_each_metal_has)": "Ga at 1.85 Å (4 O), Zn at 2.17 Å (5 O), In at 2.18 Å (5 O); H at 2.24 Å", "from_the_defect_Å": 2.24, "in_the_perfect_film": "Ga at 1.84 Å (4 O), Zn at 2.07 Å (5 O), In at 2.14 Å (5 O)", "moved_from_there_Å": 0.21, "spin_in_s,_p_and_d": {"r²SCAN": "0.006 0.152 0.000", "LAK": "0.006 0.165 0.000", "HSE06": "0.007 0.156 0.000"}, "isotropic_coupling_MHz": {"HSE06": -45}, "principal_values_MHz": {"HSE06": [-15, -15, -105]}}, {"nucleus": "¹⁷O of atom 145", "neighbours_(and_how_many_O_each_metal_has)": "Zn at 2.10 Å (5 O), In at 2.10 Å (5 O), In at 2.20 Å (5 O), In at 2.27 Å (6 O)", "from_the_defect_Å": 2.49, "in_the_perfect_film": "Zn at 2.04 Å (5 O), In at 2.08 Å (5 O), In at 2.22 Å (5 O), In at 2.28 Å (6 O)", "moved_from_there_Å": 0.12, "spin_in_s,_p_and_d": {"r²SCAN": "0.002 0.063 0.000", "LAK": "0.002 0.065 0.000", "HSE06": "0.002 0.059 0.000"}, "isotropic_coupling_MHz": {"HSE06": -14.8}, "principal_values_MHz": {"HSE06": [-3.1, -3.2, -38.0]}}, {"nucleus": "⁶⁷Zn of atom 66", "neighbours": "O at 2.00, 2.02, 2.03, 2.10 and 2.17 Å; H at 1.83 Å; nearest metal Ga at 2.75 Å", "from_the_defect_Å": 1.83, "in_the_perfect_film": "O at 2.00, 2.04, 2.04, 2.07 and 2.07 Å; nearest metal Ga at 2.74 Å", "moved_from_there_Å": 0.09, "spin_in_s,_p_and_d": {"r²SCAN": "-0.007 0.000 0.053", "LAK": "-0.007 -0.002 0.057", "HSE06": "-0.005 0.003 0.042"}, "isotropic_coupling_MHz": {"HSE06": -23.9}, "principal_values_MHz": {"HSE06": [-10.8, -28.7, -32.3]}}, {"nucleus": "¹¹⁵In of atom 58", "neighbours": "O at 2.10, 2.10, 2.12, 2.18 and 2.25 Å; H at 2.44 Å; nearest metal Ga at 3.25 Å", "from_the_defect_Å": 2.44, "in_the_perfect_film": "O at 2.10, 2.11, 2.14, 2.18 and 2.28 Å; nearest metal Ga at 3.11 Å", "moved_from_there_Å": 0.15, "spin_in_s,_p_and_d": {"r²SCAN": "-0.004 -0.004 0.002", "LAK": "-0.004 -0.005 0.002", "HSE06": "-0.005 -0.004 0.002"}, "principal_values_MHz": {"HSE06": [-111, -121]}}, {"nucleus": "⁶⁹Ga of atom 62", "neighbours": "O at 1.81, 1.85, 1.85 and 1.92 Å; nearest metal Zn at 2.75 Å", "from_the_defect_Å": 3.08, "in_the_perfect_film": "O at 1.82, 1.84, 1.86 and 1.91 Å; nearest metal Zn at 2.74 Å", "moved_from_there_Å": 0.06, "spin_in_s,_p_and_d": {"r²SCAN": "-0.002 -0.002 0.001", "LAK": "-0.003 -0.003 0.001", "HSE06": "-0.002 -0.002 0.001"}, "isotropic_coupling_MHz": {"HSE06": -31.7}, "principal_values_MHz": {"HSE06": [-30.5, -31.9, -32.6]}}, {"nucleus": "¹¹⁵In of atom 7", "neighbours": "O at 1.97, 2.09, 2.10, 2.23 and 2.33 Å; nearest metal In at 3.13 Å", "from_the_defect_Å": 2.97, "in_the_perfect_film": "O at 1.97, 2.08, 2.09, 2.24 and 2.37 Å; nearest metal In at 3.15 Å", "moved_from_there_Å": 0.23, "spin_in_s,_p_and_d": {"r²SCAN": "-0.001 -0.002 0.000", "LAK": "-0.001 -0.002 -0.001", "HSE06": "-0.001 -0.002 0.000"}, "isotropic_coupling_MHz": {"HSE06": -26.7}, "principal_values_MHz": {"HSE06": [-25.6, -26.3, -28.2]}}], "ESR_pattern's_standard_deviation_mT": {"whole": {"r²SCAN": 22.5, "LAK": 22.2, "HSE06": 23.1}, "without_the_nucleus_that_adds_most": {"r²SCAN": 12.8, "LAK": 12.5, "HSE06": 12.9}}, "run_times": ["r²SCAN single point with spin, and hyperfine couplings, in VASP (178 atoms): 2,025 s on 16 vCPUs (AMD EPYC).", "LAK single point with spin, and hyperfine couplings, in VASP (178 atoms): 3,760 s on 16 vCPUs (Intel Xeon).", "HSE06 single point with spin, and hyperfine couplings, in VASP (178 atoms): 4,254 s on 32 vCPUs (AMD EPYC)."]}